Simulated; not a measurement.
{"formula": "RbF", "space_group": "Fm-3m", "property": "surface energy and band edges", "of": {"face": "(2 1 0)", "termination": "RbF, with RbF at 1.26 Å beneath it as cut"}, "method": {"name": "r²SCAN on a slab, with HSE06 for the band edges that are marked so", "program": "dft", "known_error": "In our tests on ten faces, ionisation energies were on average 0.4 eV off in HSE06 and 0.8 in r²SCAN, and up to 1.1 and 1.7 too low (MgO), and seven faces' affinities 0.3 and 0.4 eV off on average, and up to 0.9 and 1.2; the surface energy is untested."}, "notes": ["The band edges are the crystal's own, and leave out the face's states in the gap.", "The cut breaks 16.9 Rb–F (2.82 Å) bonds per nm², for the two new faces together.", "The slab is bare and stoichiometric. A learned potential (PET-OMat) chose its cut and starting positions, from which r²SCAN relaxed it, with its middle held. A reconstruction may have been missed.", "The remaining notes are on the crystal's structure and ground state.", "The gap of a halide in r²SCAN is typically 25 to 35% too narrow, by our tests."], "caution": "Some of these results are doubtful; see the notes after them.", "values": {"surface_energy_J_per_m2": 0.31, "ionisation_energy_eV": 6.25, "electron_affinity_eV": -0.12, "ionisation_energy_hse06_eV": 7.28, "electron_affinity_hse06_eV": -0.37, "filled_surface_states_above_valence_top_eV": 0.39, "tensile_surface_stress_averaged_over_directions_N_per_m": 0.2, "outer_atoms_move_out_from_slab_middle_A": {"Rb": -0.04, "F": -0.11}}, "structure": {"cell": {"a": 5.635}, "sites": [["Rb", "4a", 0, 0, 0], ["F", "4b", 0.5, 0.5, 0.5]], "relaxed_in": "r²SCAN", "starting_structure": "a measured one from the Crystallography Open Database", "slab": {"atoms": 32, "thickness_A": 20.2, "surface_cell": {"a": 5.63, "b": 6.9, "gamma": 114.1}}}, "ground_state": {"method": "r²SCAN", "program": "dft", "energy_above_hull_meV_per_atom": 0, "magnetic_order": "none"}, "notes_on_the_results": {"notes": ["The gap is wider than any in our tests, so the band edges may be off by more than in those.", "Another cut of this face gives 0.32 J/m²."]}, "run_times": {"this_property": ["The learned potential PET-OMat, first guess at the structure, which DFT may not use (2 atoms): 7 s on 4 vCPUs (Intel Xeon).", "The learned potential PET-OMat, screening and relaxations of candidate slabs, 3 runs (at most 128 atoms): from 25 s (1 face) to 43 s (7 faces) on 16 vCPUs (AMD EPYC), summing to 1.7 min.", "r²SCAN relaxation in a fixed cell, 3 runs (cell with vacuum): from 10 s (12 atoms, 25 k-points, 3 steps) to 13 s (16 atoms, 15 k-points, 4 steps) on 4 vCPUs (AMD EPYC), summing to 35 s.", "r²SCAN relaxation in a fixed cell, 7 runs (cell with vacuum): from 12 s (32 atoms, 9 k-points, 3 steps) to 35 s (64 atoms, 6 k-points, 4 steps) on 16 vCPUs (AMD EPYC), summing to 2.4 min.", "r²SCAN single point, 16 runs: from 5 s (2 atoms, 324 k-points) to 36 s (24 atoms, 16 k-points, cell with vacuum) on 4 vCPUs (AMD EPYC), summing to 4.5 min.", "r²SCAN single point, 4 runs (cell with vacuum): from 11 s (32 atoms, 16 k-points) to 38 s (64 atoms, 8 k-points) on 16 vCPUs (AMD EPYC), summing to 99 s.", "r²SCAN single point with band energies, 5 runs (cell with vacuum): from 10 s (16 atoms, 36 k-points, bands at 23 k-points) to 66 s (64 atoms, 8 k-points, bands at 18 k-points) on 16 vCPUs (AMD EPYC), summing to 2.7 min.", "r²SCAN single point with band energies, 2 runs (2 atoms, bands at 1 k-point): 3 s (6×6×6 k-mesh) and 4 s (5×5×5 k-mesh) on 4 vCPUs (AMD EPYC).", "HSE06 single point with band energies (2 atoms, 5×5×5 k-mesh, bands at 1 k-point): 5 s on 16 vCPUs (AMD EPYC).", "HSE06 single point, 5 runs (cell with vacuum): from 14 s (12 atoms, 16 k-points) to 51 s (48 atoms, 3 k-points) on 16 vCPUs (AMD EPYC), summing to 2.8 min.", "Together these used 3.4 vCPU-hours.", "These runs were for 5 cuts of its faces together."]}}